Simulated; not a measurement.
{"formula": "Na8ZrSi6O18", "space_group": "R-3m", "property": "electric field gradients and quadrupole couplings", "method": {"name": "r²SCAN", "program": "dft", "known_error": "In our tests on 74 crystals, 83 quadrupole couplings of various elements lay typically 10% from the measured ones, and within 25% four times in five, though small ones can be far off."}, "notes": ["The gradients are for atoms at rest. Vzz is the tensor's principal value of largest size. A coupling is the size of eQVzz/h, for the isotope's tabulated quadrupole moment Q (Stone, IAEA, INDC(NDS)-0833, 2021). A site's number counts its element's sites in the structure's order.", "The remaining notes are on the crystal's structure and ground state.", "The gap in r²SCAN is typically 20 to 30% too narrow, by our tests."], "structure": {"cell": {"a": 10.298, "c": 13.2}, "sites": [["Na", "6c", 0, 0, 0.2452], ["Na", "9d", 0.5, 0, 0.5], ["Na", "9e", 0.5, 0, 0], ["Zr", "3a", 0, 0, 0], ["Si", "18h", 0.151, 0.849, 0.5686], ["O", "18g", 0.256, 0, 0.5], ["O", "18h", 0.0915, 0.9085, 0.0986], ["O", "18h", 0.112, 0.888, 0.6759]], "relaxed_in": "r²SCAN", "starting_structure": "a guess, made by putting other elements into another crystal's structure, and relaxing or resizing it with learned potentials"}, "values": {"sites": {"Na1": {"Vzz_1e21_V_per_m2": 0.106, "asymmetry": 0.0, "Vzz_axis": "along c", "isotope": "23Na", "quadrupole_coupling_size_MHz": 0.268, "highest_NQR_line_MHz": 0.134}, "Na2": {"Vzz_1e21_V_per_m2": -2.0, "asymmetry": 0.41, "Vzz_axis": "towards a neighbouring O", "isotope": "23Na", "quadrupole_coupling_size_MHz": 5.04, "highest_NQR_line_MHz": 2.59}, "Na3": {"Vzz_1e21_V_per_m2": 0.81, "asymmetry": 0.24, "Vzz_axis": "at 81° to its shortest bond (to O)", "isotope": "23Na", "quadrupole_coupling_size_MHz": 2.03, "highest_NQR_line_MHz": 1.03}, "Zr": {"Vzz_1e21_V_per_m2": -3.51, "asymmetry": 0.0, "isotope": "91Zr", "quadrupole_coupling_size_MHz": 15.0, "highest_NQR_line_MHz": 4.49}, "Si": {"Vzz_1e21_V_per_m2": -4.39, "asymmetry": 0.59}, "O1": {"Vzz_1e21_V_per_m2": 8.67, "asymmetry": 0.08, "isotope": "17O", "quadrupole_coupling_size_MHz": 5.37, "highest_NQR_line_MHz": 1.61}, "O2": {"Vzz_1e21_V_per_m2": 4.51, "asymmetry": 0.03, "isotope": "17O", "quadrupole_coupling_size_MHz": 2.79, "highest_NQR_line_MHz": 0.837}, "O3": {"Vzz_1e21_V_per_m2": 3.74, "asymmetry": 0.61, "isotope": "17O", "quadrupole_coupling_size_MHz": 2.32, "highest_NQR_line_MHz": 0.654}}}, "ground_state": {"method": "r²SCAN", "program": "dft", "energy_above_hull_meV_per_atom": 0, "magnetic_order": "none"}, "run_times": {"this_property": ["r²SCAN single point with electric field gradients (33 atoms, 108 k-points): 14 s on 16 vCPUs (Intel Xeon)."]}}